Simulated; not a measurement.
{"formula": "LuAu3", "space_group": "Pmmn", "property": "band gap", "method": {"name": "HSE06, without phonons or spin–orbit coupling", "program": "dft", "known_error": "In our tests HSE06 closed several narrow gaps, of up to 0.3 eV, and an optical one of 0.75 eV. A zero can also be false where the real crystal has a lower symmetry."}, "caution": "The crystal's structure or ground state is in some doubt; see the notes after the results.", "values": {"band_gap_eV": 0.0, "band_gap_with_spin_orbit_eV": null}, "structure": {"origin_choice": 2, "cell": {"a": 4.955, "b": 6.046, "c": 5.081}, "sites": [["Lu", "2a", 0.25, 0.25, 0.1554], ["Au", "2b", 0.25, 0.75, 0.1626], ["Au", "4e", 0.25, 0.505, 0.6612]], "relaxed_in": "r²SCAN", "starting_structure": "a calculated one from the Materials Project"}, "ground_state": {"method": "r²SCAN", "program": "dft", "energy_above_hull_meV_per_atom": 0, "band_gap_eV": 0.0, "band_gap_with_spin_orbit_eV": 0.0, "magnetic_order": "none"}, "notes_on_the_results": {"notes": ["HSE06 with spin–orbit coupling wasn't run, since so plain a metal would have no gap with it either.", "The remaining notes are on the crystal's structure and ground state.", "Learned potentials relaxed some other structures of this formula and put them higher, and DFT didn't calculate them, so one may still be lower."]}, "run_times": {"this_property": ["HSE06 single point with band energies (8 atoms, 108 k-points, bands at 7 k-points): 2.0 min on 16 vCPUs (AMD EPYC)."]}}